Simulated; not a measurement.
{"formula": "Cu4Ga3", "space_group": "R-3", "property": "electric field gradients and quadrupole couplings", "method": {"name": "r²SCAN", "program": "dft", "known_error": "In our tests on 74 crystals, 83 quadrupole couplings of various elements lay typically 10% from the measured ones, and within 25% four times in five, though small ones can be far off."}, "notes": ["The gradients are for atoms at rest. Vzz is the tensor's principal value of largest size. A coupling is the size of eQVzz/h, for the isotope's tabulated quadrupole moment Q (Stone, IAEA, INDC(NDS)-0833, 2021). A site's number counts its element's sites in the structure's order."], "caution": "Some of these results are doubtful; see the notes after them.", "values": {"sites": {"Cu1": {"Vzz_1e21_V_per_m2": -1.31, "asymmetry": 0.0, "Vzz_axis": "along c (towards a neighbouring Cu)", "isotope": "63Cu", "quadrupole_coupling_size_MHz": 6.99, "highest_NQR_line_MHz": 3.5}, "Cu2": {"Vzz_1e21_V_per_m2": -2.68, "asymmetry": 0.0, "Vzz_axis": "along c (towards a neighbouring Cu)", "isotope": "63Cu", "quadrupole_coupling_size_MHz": 14.2, "highest_NQR_line_MHz": 7.12}, "Cu3": {"Vzz_1e21_V_per_m2": -0.74, "asymmetry": 0.62, "Vzz_axis": "towards a neighbouring Cu", "isotope": "63Cu", "quadrupole_coupling_size_MHz": 3.95, "highest_NQR_line_MHz": 2.1}, "Ga": {"Vzz_1e21_V_per_m2": -2.23, "asymmetry": 0.82, "isotope": "69Ga", "quadrupole_coupling_size_MHz": 9.23, "highest_NQR_line_MHz": 5.11}}}, "structure": {"cell": {"a": 11.054, "c": 5.168}, "sites": [["Cu", "3a", 0, 0, 0], ["Cu", "3b", 0, 0, 0.5], ["Cu", "18f", 0.0528, 0.2534, 0.2013], ["Ga", "18f", 0.0494, 0.2299, 0.7066]], "relaxed_in": "r²SCAN", "starting_structure": "a calculated one from the Alexandria database"}, "ground_state": {"method": "r²SCAN", "program": "dft", "energy_above_hull_meV_per_atom": 104, "magnetic_order": "none"}, "notes_on_the_results": {"notes": ["By Löwdin's projections, Cu1's d orbitals hold 9.75 electrons, and dxy + dx²−y² − (dxz + dyz)/2 − dz² is 0.00, with z along the axis of Vzz; Cu2's d orbitals hold 9.73 electrons, and dxy + dx²−y² − (dxz + dyz)/2 − dz² is −0.02, with z along the axis of Vzz; Cu3's d orbitals hold 9.72 electrons, and dxy + dx²−y² − (dxz + dyz)/2 − dz² is 0.00, with z along the axis of Vzz. These counts move charge from anions to cations, so they compare only between sites with like neighbours, and to about 0.03 electron. A positive imbalance makes Vzz more positive, but uneven p orbitals, which aren't counted, often outweigh it.", "At Ga, a coarser mesh of k-points may change the gradient by up to a quarter, or by 0.04 × 10²¹ V/m² where it is small.", "Where the asymmetry is near 1, Vzz's sign and axis say little."]}, "run_times": {"this_property": ["r²SCAN single point with electric field gradients, 2 runs (14 atoms): 26 s (640 k-points) and 41 s (1,080 k-points) on 16 vCPUs (Intel Xeon).", "r²SCAN single point (14 atoms, 640 k-points): 38 s on 16 vCPUs (Intel Xeon).", "Together these used 28 vCPU-minutes."]}}